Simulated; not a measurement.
{"material": "Mg₃La on SiGe(001)", "family": "metallic compounds on silicon and germanium", "design": {"semiconductor": "SiGe", "face": "(001)", "contact": "Mg3La"}, "name": "Mg₃La on SiGe(001)", "semiconductor": "SiGe", "semiconductor_face": "(001)", "contact": "Mg3La", "contact_structure": "relaxed from COD 1539226", "contact_space_group": "Fm-3m", "spin": "none, so any magnetic order is left out", "terminating_element": null, "segregated_element": null, "method": "Periodic cells of alternating semiconductor and contact, each with two interfaces and its own orientation of the contact, which takes the strain. The learned potential PET-MAD chose each cell's endings and arrangement. Our DFT code then relaxed all but the semiconductor's middle in r²SCAN (PAW, 480 eV). A barrier joins r²SCAN's Fermi level to the bulk's HSE06 band edges through the electrostatic potential in that middle, with spin–orbit coupling in the valence edge. It and the interface energy are means of the cell's two interfaces. The interface energy is against the bulk semiconductor and the strained contact, whose strain energy is the learned potential's, at the chemical potentials given, which are in the middle of any range that is left free, and against the pure element for any added atoms. That with no reservoir has each cell at the potentials that favour it least, of those that the two crystals allow. A relaxation has settled once its forces are under 0.12 eV/Å and the next step promises under 0.03 eV, or once they are under 0.35 eV/Å and two steps have gained under 0.03 eV.", "check_against_measurements": {"summary": "This method failed its comparison with measurements on such contacts. Against published barriers of 12 compound contacts on Si and Ge, half of them sputtered nitrides and most with one reading, it was 0.30 eV off (root mean square). The difference between two contacts was 0.36 eV off, which is worse than the 0.26 eV of predicting none, and had the right sign in only 7 of 18 pairs that differ by 0.2 eV or more. Three of the nitrides, including the worst miss, had an amorphous layer at the interface, which the calculation lacks, but it fails without them too. SiGe and interface energies are unchecked. So these values are this method's, and aren't known to be a real contact's.", "properties": {}}, "notes": ["every interface is clean and at 0 K; the search lets the outer 3 to 4 Å of each crystal mix, which for a reactive metal can take up most or all of the contact, as that may be only 11 Å thick", "the search is short and can miss the lowest arrangement, and the barriers have no image lowering or band bending", "the k-mesh is shifted to leave out the zone's centre, so states at a band's very edge aren't sampled; a negative barrier means that the Fermi level lies in the band, and its size is rough", "VASP supplied the band edges' small steps from the k-mesh to the true extrema, and the spin–orbit shift", "SiGe is an ordered crystal, which stands for the alloy with equal parts"], "caution": "Some of these results are doubtful; see the notes after them.", "electron_barrier_eV": 0.51, "hole_barrier_eV": 0.53, "hse06_band_gap_eV": 1.03, "interface_energy_J_per_m2": -0.35, "interface_energy_with_no_reservoir_J_per_m2": -0.2, "values_are": "means over the cells", "cells_without_a_result": 0, "barrier_standard_error_eV": 0.08, "barrier_standard_error_is": "from the 0.14 eV by which such a contact's cells usually scatter", "chemical_potentials_against_the_elements_eV": {"Si": 0.01, "Ge": 0.01, "Mg": -0.1, "La": -0.33}, "cells": [{"contact_face": "(311)", "contact_strains_percent": [4.5, -5.5], "area_angstrom2": 46.1, "formula": "Ge27La8Mg17Si22", "electron_barrier_eV": 0.56, "hole_barrier_eV": 0.47, "interface_energy_J_per_m2": -0.37, "depth_of_the_deepest_atom_whose_bonding_differs_from_the_bulks_angstrom": 4.0, "k_mesh": [6, 4, 1], "largest_force_eV_per_angstrom": 0.089, "relaxation_settled": true, "thickest_mixed_layer_angstrom": 3.6, "contact_atoms": 25, "contact_atoms_over_3.6_angstrom_from_the_semiconductors": 6, "structure_from_the_learned_potential": {"lattice_angstrom": [[3.921, 3.921, 0.0], [-7.841, 3.921, 0.0], [-2.803, 0.617, 36.955]], "species": ["Mg", "La", "Ge", "Mg", "Mg", "Ge", "La", "Mg", "Ge", "Si", "Si", "La", "Ge", "Ge", "Ge", "Si", "Si", "Si", "Ge", "Ge", "Ge", "Si", "Si", "Si", "Ge", "Ge", "Ge", "Si", "Si", "Si", "Ge", "Ge", "Ge", "Si", "Si", "Si", "Ge", "Ge", "Ge", "Si", "Si", "Si", "Ge", "Ge", "Ge", "Si", "Si", "Si", "Ge", "Ge", "Ge", "Si", "La", "Mg", "Ge", "Si", "Mg", "La", "Mg", "Mg", "Ge", "Ge", "La", "Mg", "Mg", "Mg", "Mg", "La", "Mg", "Mg", "Mg", "La", "Mg", "Mg"], "cartesian_positions_angstrom": [[-3.95, 7.94, -14.267], [-1.988, 2.927, -13.313], [-3.73, 5.464, -13.141], [1.533, 1.922, -12.558], [-1.422, 6.447, -12.071], [0.524, 4.396, -12.304], [3.53, 3.866, -10.525], [-3.621, 4.648, -10.526], [0.812, 5.994, -10.322], [2.113, 1.731, -9.187], [-1.673, 6.028, -9.243], [-0.374, 3.289, -9.593], [2.044, 3.969, -7.789], [-5.874, 3.866, -7.622], [-2.128, 3.986, -7.583], [-3.975, 3.941, -6.175], [-0.029, -0.027, -6.264], [0.008, 3.921, -6.328], [-3.921, 5.881, -4.852], [0.0, 1.96, -4.852], [-3.921, 1.96, -4.852], [-1.96, 1.96, -3.465], [-1.96, 5.881, -3.465], [1.96, 1.96, -3.465], [-1.96, 3.921, -2.079], [-5.881, 3.921, -2.079], [1.96, 3.921, -2.079], [0.0, 0.0, -0.693], [0.0, 3.921, -0.693], [-3.921, 3.921, -0.693], [0.0, 1.96, 0.693], [-3.921, 1.96, 0.693], [-3.921, 5.881, 0.693], [-1.96, 5.881, 2.079], [1.96, 1.96, 2.079], [-1.96, 1.96, 2.079], [-5.881, 3.921, 3.465], [1.96, 3.921, 3.465], [-1.96, 3.921, 3.465], [0.0, 3.921, 4.852], [-3.921, 3.921, 4.852], [0.0, 0.0, 4.852], [-3.919, 1.904, 6.238], [-3.934, 5.913, 6.228], [-0.012, 1.982, 6.274], [1.98, 2.125, 7.651], [-1.982, 5.839, 7.645], [-1.994, 1.896, 7.68], [-5.535, 4.013, 8.829], [-2.694, 3.833, 8.933], [2.005, 3.968, 9.288], [-7.447, 4.005, 10.468], [-0.876, 5.723, 10.849], [-4.684, 5.538, 11.255], [0.142, 2.302, 11.543], [-2.149, 3.115, 11.192], [1.859, 4.562, 12.418], [-6.649, 3.784, 13.694], [-3.078, 4.085, 13.503], [-0.327, 2.802, 14.193], [-0.461, 5.543, 14.108], [-5.262, 6.322, 13.936], [-2.186, 0.46, 16.076], [-4.767, 2.539, 16.777], [-3.984, 5.568, 16.13], [-6.727, 4.649, 17.632], [-0.934, 3.07, 17.714], [-3.218, 4.961, 19.051], [2.427, 3.364, 19.113], [-3.594, 1.497, 19.629], [-5.72, 3.567, 20.437], [-0.053, 1.952, 20.937], [-1.963, 4.538, 21.956], [-4.491, 6.388, 21.807]]}, "structure_relaxed_in_r2scan": {"lattice_angstrom": [[3.921, 3.921, 0.0], [-7.841, 3.921, 0.0], [-2.784, 0.526, 37.012]], "species": ["Mg", "La", "Ge", "Mg", "Mg", "Ge", "La", "Mg", "Ge", "Si", "Si", "La", "Ge", "Ge", "Ge", "Si", "Si", "Si", "Ge", "Ge", "Ge", "Si", "Si", "Si", "Ge", "Ge", "Ge", "Si", "Si", "Si", "Ge", "Ge", "Ge", "Si", "Si", "Si", "Ge", "Ge", "Ge", "Si", "Si", "Si", "Ge", "Ge", "Ge", "Si", "Si", "Si", "Ge", "Ge", "Ge", "Si", "La", "Mg", "Ge", "Si", "Mg", "La", "Mg", "Mg", "Ge", "Ge", "La", "Mg", "Mg", "Mg", "Mg", "La", "Mg", "Mg", "Mg", "La", "Mg", "Mg"], "cartesian_positions_angstrom": [[-3.96, 7.945, -14.247], [-2.006, 2.908, -13.362], [-3.714, 5.459, -13.164], [1.568, 1.951, -12.613], [-1.444, 6.527, -12.118], [0.471, 4.391, -12.315], [3.485, 3.929, -10.481], [-3.634, 4.687, -10.51], [0.79, 6.018, -10.343], [2.104, 1.766, -9.102], [-1.594, 6.026, -9.256], [-0.38, 3.304, -9.606], [2.022, 4.015, -7.74], [-5.867, 3.851, -7.618], [-2.119, 3.946, -7.578], [-3.975, 3.941, -6.168], [-0.029, -0.031, -6.253], [-0.002, 3.917, -6.298], [-3.921, 5.881, -4.852], [0.0, 1.96, -4.852], [-3.921, 1.96, -4.852], [-1.96, 1.96, -3.465], [-1.96, 5.881, -3.465], [1.96, 1.96, -3.465], [-1.96, 3.921, -2.079], [-5.881, 3.921, -2.079], [1.96, 3.921, -2.079], [0.0, 0.0, -0.693], [0.0, 3.921, -0.693], [-3.921, 3.921, -0.693], [0.0, 1.96, 0.693], [-3.921, 1.96, 0.693], [-3.921, 5.881, 0.693], [-1.96, 5.881, 2.079], [1.96, 1.96, 2.079], [-1.96, 1.96, 2.079], [-5.881, 3.921, 3.465], [1.96, 3.921, 3.465], [-1.96, 3.921, 3.465], [0.0, 3.921, 4.852], [-3.921, 3.921, 4.852], [0.0, 0.0, 4.852], [-3.918, 1.9, 6.233], [-3.938, 5.911, 6.218], [0.007, 1.982, 6.27], [1.998, 2.115, 7.656], [-1.984, 5.839, 7.614], [-1.976, 1.888, 7.654], [-5.504, 3.992, 8.83], [-2.683, 3.823, 8.91], [2.064, 3.977, 9.285], [-7.393, 4.012, 10.507], [-0.914, 5.729, 10.853], [-4.762, 5.609, 11.235], [0.147, 2.334, 11.52], [-2.17, 3.08, 11.17], [1.851, 4.583, 12.443], [-6.645, 3.82, 13.699], [-3.117, 4.05, 13.489], [-0.363, 2.795, 14.179], [-0.545, 5.523, 14.144], [-5.259, 6.341, 13.902], [-2.2, 0.408, 16.094], [-4.723, 2.576, 16.801], [-3.916, 5.579, 16.087], [-6.741, 4.69, 17.624], [-1.005, 3.08, 17.769], [-3.216, 5.068, 19.058], [2.394, 3.389, 19.145], [-3.594, 1.558, 19.716], [-5.703, 3.637, 20.448], [-0.08, 1.952, 20.915], [-2.003, 4.476, 21.954], [-4.503, 6.367, 21.838]]}}, {"contact_face": "(111)", "contact_strains_percent": [4.5, 0.6], "area_angstrom2": 76.9, "formula": "Ge40La14Mg27Si41", "electron_barrier_eV": 0.43, "hole_barrier_eV": 0.6, "interface_energy_J_per_m2": -0.33, "depth_of_the_deepest_atom_whose_bonding_differs_from_the_bulks_angstrom": 4.1, "k_mesh": [6, 2, 1], "largest_force_eV_per_angstrom": 0.059, "relaxation_settled": true, "thickest_mixed_layer_angstrom": 3.8, "contact_atoms": 41, "contact_atoms_over_3.6_angstrom_from_the_semiconductors": 18, "structure_from_the_learned_potential": {"lattice_angstrom": [[3.921, 3.921, 0.0], [-11.762, 7.841, 0.0], [2.052, -2.486, 37.011]], "species": ["Mg", "Mg", "Mg", "Mg", "Mg", "Mg", "Mg", "Mg", "La", "La", "Ge", "Ge", "La", "Mg", "Ge", "Ge", "Ge", "La", "Si", "Si", "Si", "Si", "Si", "Ge", "Ge", "Ge", "Ge", "Ge", "Si", "Si", "Si", "Si", "Si", "Ge", "Ge", "Ge", "Ge", "Ge", "Si", "Si", "Si", "Si", "Si", "Ge", "Ge", "Ge", "Ge", "Ge", "Si", "Si", "Si", "Si", "Si", "Ge", "Ge", "Ge", "Ge", "Ge", "Si", "Si", "Si", "Si", "Si", "Ge", "Ge", "Ge", "Ge", "Ge", "Si", "Si", "Si", "Si", "Si", "Ge", "Ge", "Ge", "Ge", "Ge", "Si", "Si", "Si", "Si", "Si", "Ge", "Ge", "Ge", "Ge", "Ge", "Mg", "Si", "La", "Si", "La", "La", "La", "Si", "Mg", "Mg", "Si", "Si", "Si", "Mg", "Mg", "Mg", "Mg", "Mg", "Mg", "La", "La", "La", "Mg", "Mg", "Mg", "Mg", "Mg", "Mg", "Mg", "Mg", "Mg", "La", "La", "La"], "cartesian_positions_angstrom": [[-5.391, 4.44, -15.498], [-0.248, 2.915, -14.897], [-6.768, 9.493, -14.632], [-2.466, 5.321, -14.5], [-7.511, 6.411, -14.437], [2.796, 3.777, -14.366], [0.632, 5.703, -13.293], [-4.669, 7.542, -13.151], [-5.38, 4.287, -12.13], [-9.729, 8.353, -12.343], [-6.92, 9.564, -11.62], [-6.875, 7.065, -11.646], [-1.434, 3.85, -11.504], [2.296, 3.843, -11.162], [-3.483, 6.216, -10.734], [0.338, 6.004, -10.468], [0.339, 1.791, -10.302], [-4.439, 9.053, -9.8], [-5.536, 6.009, -9.379], [-7.143, 9.84, -9.129], [-1.695, 6.011, -9.112], [-1.699, 1.978, -8.93], [-9.499, 9.756, -8.802], [-5.785, 4.061, -7.719], [-6.091, 7.789, -7.718], [-9.904, 7.694, -7.665], [-1.896, 4.021, -7.668], [1.971, 3.936, -7.532], [0.001, 0.01, -6.19], [-3.962, 7.878, -6.353], [-7.951, 7.766, -6.239], [-0.008, 3.939, -6.221], [-3.885, 3.944, -6.266], [0.0, 1.96, -4.852], [-7.841, 5.881, -4.852], [-7.841, 9.802, -4.852], [0.0, 5.881, -4.852], [-3.921, 5.881, -4.852], [-5.881, 9.802, -3.465], [-1.96, 5.881, -3.465], [-5.881, 5.881, -3.465], [1.96, 1.96, -3.465], [-1.96, 1.96, -3.465], [-9.802, 7.841, -2.079], [-5.881, 3.921, -2.079], [-5.881, 7.841, -2.079], [1.96, 3.921, -2.079], [-1.96, 3.921, -2.079], [-3.921, 7.841, -0.693], [0.0, 3.921, -0.693], [-3.921, 3.921, -0.693], [-7.841, 7.841, -0.693], [0.0, 0.0, -0.693], [-7.841, 5.881, 0.693], [0.0, 5.881, 0.693], [-3.921, 5.881, 0.693], [-7.841, 9.802, 0.693], [0.0, 1.96, 0.693], [-1.96, 5.881, 2.079], [1.96, 1.96, 2.079], [-1.96, 1.96, 2.079], [-5.881, 5.881, 2.079], [-5.881, 9.802, 2.079], [-5.881, 3.921, 3.465], [1.96, 3.921, 3.465], [-1.96, 3.921, 3.465], [-5.881, 7.841, 3.465], [-9.802, 7.841, 3.465], [0.0, 3.921, 4.852], [-7.841, 7.841, 4.852], [0.0, 0.0, 4.852], [-3.921, 3.921, 4.852], [-3.921, 7.841, 4.852], [-0.053, 5.83, 6.25], [-7.826, 9.794, 6.247], [-0.034, 1.985, 6.264], [-3.949, 5.908, 6.236], [-7.797, 5.883, 6.208], [-5.803, 9.774, 7.595], [1.958, 2.0, 7.63], [-5.874, 5.841, 7.67], [-2.031, 1.964, 7.7], [-2.046, 5.862, 7.706], [-9.592, 7.849, 8.914], [-5.42, 7.849, 9.035], [-2.786, 3.82, 9.111], [2.006, 3.899, 9.1], [-5.51, 3.904, 9.138], [-0.375, 4.898, 9.637], [-7.545, 11.382, 10.341], [-7.611, 6.012, 10.439], [-6.773, 9.025, 10.747], [-3.456, 6.044, 11.309], [-9.636, 9.658, 11.459], [-1.783, 2.149, 11.786], [-0.723, 5.224, 12.161], [-6.373, 10.641, 12.82], [-6.929, 7.892, 13.178], [-5.98, 5.122, 12.965], [-4.384, 3.395, 13.226], [0.451, 3.598, 13.409], [-2.199, 4.631, 14.331], [-8.079, 5.562, 14.456], [2.969, 3.54, 14.485], [-4.835, 6.682, 15.026], [-9.586, 8.302, 15.162], [0.741, 5.69, 15.168], [-5.654, 3.778, 16.076], [-0.051, 2.623, 16.249], [-6.769, 9.275, 16.387], [-7.618, 6.202, 17.435], [-2.531, 4.689, 17.314], [2.846, 3.628, 17.48], [-4.623, 7.041, 18.424], [0.545, 5.658, 18.363], [-9.834, 8.31, 18.588], [-5.399, 4.027, 19.361], [-0.391, 2.635, 19.484], [-6.83, 9.135, 19.594], [-2.48, 5.039, 20.541], [2.671, 3.501, 20.618], [-7.69, 6.06, 20.701]]}, "structure_relaxed_in_r2scan": {"lattice_angstrom": [[3.921, 3.921, 0.0], [-11.762, 7.841, 0.0], [2.105, -2.415, 37.098]], "species": ["Mg", "Mg", "Mg", "Mg", "Mg", "Mg", "Mg", "Mg", "La", "La", "Ge", "Ge", "La", "Mg", "Ge", "Ge", "Ge", "La", "Si", "Si", "Si", "Si", "Si", "Ge", "Ge", "Ge", "Ge", "Ge", "Si", "Si", "Si", "Si", "Si", "Ge", "Ge", "Ge", "Ge", "Ge", "Si", "Si", "Si", "Si", "Si", "Ge", "Ge", "Ge", "Ge", "Ge", "Si", "Si", "Si", "Si", "Si", "Ge", "Ge", "Ge", "Ge", "Ge", "Si", "Si", "Si", "Si", "Si", "Ge", "Ge", "Ge", "Ge", "Ge", "Si", "Si", "Si", "Si", "Si", "Ge", "Ge", "Ge", "Ge", "Ge", "Si", "Si", "Si", "Si", "Si", "Ge", "Ge", "Ge", "Ge", "Ge", "Mg", "Si", "La", "Si", "La", "La", "La", "Si", "Mg", "Mg", "Si", "Si", "Si", "Mg", "Mg", "Mg", "Mg", "Mg", "Mg", "La", "La", "La", "Mg", "Mg", "Mg", "Mg", "Mg", "Mg", "Mg", "Mg", "Mg", "La", "La", "La"], "cartesian_positions_angstrom": [[-5.472, 4.309, -15.417], [-0.274, 2.863, -14.941], [-6.829, 9.39, -14.64], [-2.5, 5.199, -14.523], [-7.648, 6.316, -14.461], [2.744, 3.723, -14.445], [0.574, 5.698, -13.303], [-4.608, 7.359, -13.266], [-5.417, 4.3, -12.007], [-9.9, 8.507, -12.545], [-7.222, 9.864, -11.604], [-7.013, 7.396, -11.966], [-1.47, 3.83, -11.501], [2.261, 3.837, -11.185], [-3.54, 6.208, -10.645], [0.281, 6.021, -10.454], [0.326, 1.794, -10.286], [-4.579, 9.157, -10.246], [-5.617, 5.91, -9.288], [-7.117, 9.802, -9.015], [-1.743, 5.988, -9.059], [-1.715, 1.982, -8.924], [-9.506, 9.739, -8.762], [-5.763, 4.044, -7.678], [-6.007, 7.809, -7.751], [-9.891, 7.682, -7.627], [-1.908, 3.997, -7.632], [1.97, 3.941, -7.537], [-0.006, 0.011, -6.182], [-3.932, 7.878, -6.334], [-7.889, 7.776, -6.254], [-0.0, 3.938, -6.211], [-3.879, 3.931, -6.228], [0.0, 1.96, -4.852], [-7.841, 5.881, -4.852], [-7.841, 9.802, -4.852], [0.0, 5.881, -4.852], [-3.921, 5.881, -4.852], [-5.881, 9.802, -3.465], [-1.96, 5.881, -3.465], [-5.881, 5.881, -3.465], [1.96, 1.96, -3.465], [-1.96, 1.96, -3.465], [-9.802, 7.841, -2.079], [-5.881, 3.921, -2.079], [-5.881, 7.841, -2.079], [1.96, 3.921, -2.079], [-1.96, 3.921, -2.079], [-3.921, 7.841, -0.693], [0.0, 3.921, -0.693], [-3.921, 3.921, -0.693], [-7.841, 7.841, -0.693], [0.0, 0.0, -0.693], [-7.841, 5.881, 0.693], [0.0, 5.881, 0.693], [-3.921, 5.881, 0.693], [-7.841, 9.802, 0.693], [0.0, 1.96, 0.693], [-1.96, 5.881, 2.079], [1.96, 1.96, 2.079], [-1.96, 1.96, 2.079], [-5.881, 5.881, 2.079], [-5.881, 9.802, 2.079], [-5.881, 3.921, 3.465], [1.96, 3.921, 3.465], [-1.96, 3.921, 3.465], [-5.881, 7.841, 3.465], [-9.802, 7.841, 3.465], [0.0, 3.921, 4.852], [-7.841, 7.841, 4.852], [0.0, 0.0, 4.852], [-3.921, 3.921, 4.852], [-3.921, 7.841, 4.852], [-0.037, 5.83, 6.252], [-7.824, 9.796, 6.25], [-0.034, 1.984, 6.262], [-3.955, 5.904, 6.221], [-7.803, 5.882, 6.2], [-5.799, 9.786, 7.591], [1.958, 1.988, 7.612], [-5.875, 5.85, 7.645], [-2.017, 1.981, 7.697], [-2.047, 5.878, 7.65], [-9.554, 7.855, 8.926], [-5.418, 7.853, 9.05], [-2.827, 3.866, 9.098], [1.997, 3.886, 9.087], [-5.501, 3.892, 9.112], [-0.395, 4.904, 9.626], [-7.553, 11.391, 10.293], [-7.595, 6.019, 10.42], [-6.792, 9.064, 10.723], [-3.385, 6.193, 11.512], [-9.639, 9.663, 11.483], [-1.777, 2.186, 11.753], [-0.661, 5.249, 12.179], [-6.352, 10.644, 12.809], [-7.02, 7.918, 13.2], [-6.009, 5.116, 12.95], [-4.392, 3.423, 13.27], [0.496, 3.604, 13.411], [-2.156, 4.624, 14.373], [-8.079, 5.574, 14.495], [2.967, 3.563, 14.498], [-4.909, 6.72, 15.071], [-9.632, 8.31, 15.164], [0.728, 5.688, 15.194], [-5.641, 3.795, 16.087], [-0.096, 2.62, 16.272], [-6.826, 9.253, 16.407], [-7.649, 6.171, 17.471], [-2.538, 4.711, 17.352], [2.787, 3.611, 17.513], [-4.661, 7.015, 18.5], [0.544, 5.659, 18.426], [-9.868, 8.302, 18.601], [-5.491, 4.0, 19.408], [-0.343, 2.626, 19.51], [-6.867, 9.136, 19.602], [-2.486, 4.915, 20.564], [2.693, 3.526, 20.661], [-7.749, 6.071, 20.704]]}}, {"contact_face": "(100)", "contact_strains_percent": [4.5, 4.5], "area_angstrom2": 61.5, "formula": "Ge35La12Mg26Si32", "electron_barrier_eV": 0.53, "hole_barrier_eV": 0.51, "interface_energy_J_per_m2": -0.35, "rough_electron_barriers_at_the_semiconductors_upper_and_lower_faces_from_the_field_in_its_middle_eV": [0.74, 0.31], "k_mesh": [4, 4, 1], "largest_force_eV_per_angstrom": 0.05, "relaxation_settled": true, "thickest_mixed_layer_angstrom": 3.1, "contact_atoms": 38, "contact_atoms_over_3.6_angstrom_from_the_semiconductors": 21, "structure_from_the_learned_potential": {"lattice_angstrom": [[7.841, 0.0, 0.0], [0.0, 7.841, 0.0], [-3.967, 3.309, 40.469]], "species": ["Mg", "Mg", "Mg", "Mg", "La", "La", "Mg", "Mg", "Ge", "Ge", "Ge", "Ge", "Si", "Si", "Si", "Si", "Ge", "Ge", "Ge", "Ge", "Si", "Si", "Si", "Si", "Ge", "Ge", "Ge", "Ge", "Si", "Si", "Si", "Si", "Ge", "Ge", "Ge", "Ge", "Si", "Si", "Si", "Si", "Ge", "Ge", "Ge", "Ge", "Si", "Si", "Si", "Si", "Ge", "Ge", "Ge", "Ge", "Si", "Si", "Si", "Si", "Ge", "Ge", "Ge", "Ge", "Si", "Si", "Si", "Si", "Ge", "Ge", "Ge", "Ge", "La", "Si", "La", "Si", "Ge", "Ge", "Si", "Ge", "La", "Si", "La", "Mg", "Mg", "Mg", "Mg", "Mg", "Mg", "La", "La", "Mg", "Mg", "Mg", "Mg", "Mg", "Mg", "La", "La", "Mg", "Mg", "Mg", "Mg", "Mg", "Mg", "La", "La", "Mg", "Mg"], "cartesian_positions_angstrom": [[3.793, 2.105, -13.551], [7.712, 6.03, -13.523], [3.931, 5.862, -13.54], [7.85, 1.939, -13.523], [1.988, 7.834, -11.688], [5.903, 3.912, -11.689], [5.804, 0.047, -11.732], [1.895, 3.965, -11.732], [7.849, 1.957, -10.492], [3.928, 5.877, -10.492], [7.829, 5.922, -10.494], [3.909, 2.002, -10.494], [5.879, 1.973, -9.047], [5.88, 5.872, -9.039], [1.957, 5.893, -9.047], [1.96, 1.951, -9.038], [5.88, 7.845, -7.649], [1.96, 3.924, -7.648], [5.886, 3.92, -7.62], [1.965, 7.84, -7.621], [3.916, 3.922, -6.249], [3.927, 0.001, -6.246], [0.006, 3.922, -6.246], [-0.005, 0.001, -6.249], [3.921, 5.881, -4.852], [3.921, 1.96, -4.852], [0.0, 5.881, -4.852], [0.0, 1.96, -4.852], [5.881, 1.96, -3.465], [5.881, 5.881, -3.465], [1.96, 1.96, -3.465], [1.96, 5.881, -3.465], [5.881, 3.921, -2.079], [5.881, 0.0, -2.079], [1.96, 3.921, -2.079], [1.96, 0.0, -2.079], [0.0, 0.0, -0.693], [0.0, 3.921, -0.693], [3.921, 0.0, -0.693], [3.921, 3.921, -0.693], [0.0, 1.96, 0.693], [0.0, 5.881, 0.693], [3.921, 1.96, 0.693], [3.921, 5.881, 0.693], [1.96, 5.881, 2.079], [1.96, 1.96, 2.079], [5.881, 5.881, 2.079], [5.881, 1.96, 2.079], [1.96, 0.0, 3.465], [1.96, 3.921, 3.465], [5.881, 0.0, 3.465], [5.881, 3.921, 3.465], [3.921, 3.921, 4.852], [3.921, 0.0, 4.852], [7.841, 3.921, 4.852], [7.841, 0.0, 4.852], [3.969, 5.884, 6.267], [3.986, 1.952, 6.233], [7.751, 5.88, 6.237], [7.783, 1.96, 6.231], [1.914, 5.888, 7.501], [1.964, 1.962, 7.491], [5.889, 1.949, 7.75], [5.886, 5.88, 7.812], [2.017, 3.929, 8.828], [1.978, 7.842, 8.85], [5.877, 0.063, 9.274], [5.832, 3.841, 9.255], [3.787, 5.924, 10.393], [0.174, 3.812, 10.336], [3.406, 1.93, 10.553], [0.209, 0.062, 10.486], [0.688, 5.773, 11.588], [0.455, 2.049, 11.964], [4.363, 0.178, 12.828], [4.562, 5.584, 13.303], [5.755, 2.828, 13.763], [7.198, 5.421, 13.562], [1.5, 7.645, 13.777], [1.585, 3.474, 14.279], [5.98, 7.429, 14.856], [3.868, 5.351, 15.968], [3.706, 1.32, 16.046], [-0.176, 5.267, 16.205], [-0.129, 1.547, 16.37], [5.666, 7.374, 18.183], [1.992, 3.415, 17.949], [5.651, 3.395, 17.948], [1.858, 7.283, 17.928], [-0.055, 1.518, 19.712], [3.774, 5.342, 19.865], [-0.102, 5.293, 19.686], [3.719, 1.468, 19.884], [1.756, 7.291, 21.554], [5.792, 3.393, 21.562], [1.785, 3.424, 21.578], [5.768, 7.337, 21.602], [3.73, 1.47, 23.312], [-0.188, 5.393, 23.393], [3.8, 5.347, 23.325], [-0.117, 1.425, 23.378], [5.671, 7.374, 25.143], [1.795, 3.445, 25.136], [5.763, 3.361, 25.141], [1.867, 7.286, 25.14]]}, "structure_relaxed_in_r2scan": {"lattice_angstrom": [[7.841, 0.0, 0.0], [0.0, 7.841, 0.0], [-4.038, 3.365, 40.542]], "species": ["Mg", "Mg", "Mg", "Mg", "La", "La", "Mg", "Mg", "Ge", "Ge", "Ge", "Ge", "Si", "Si", "Si", "Si", "Ge", "Ge", "Ge", "Ge", "Si", "Si", "Si", "Si", "Ge", "Ge", "Ge", "Ge", "Si", "Si", "Si", "Si", "Ge", "Ge", "Ge", "Ge", "Si", "Si", "Si", "Si", "Ge", "Ge", "Ge", "Ge", "Si", "Si", "Si", "Si", "Ge", "Ge", "Ge", "Ge", "Si", "Si", "Si", "Si", "Ge", "Ge", "Ge", "Ge", "Si", "Si", "Si", "Si", "Ge", "Ge", "Ge", "Ge", "La", "Si", "La", "Si", "Ge", "Ge", "Si", "Ge", "La", "Si", "La", "Mg", "Mg", "Mg", "Mg", "Mg", "Mg", "La", "La", "Mg", "Mg", "Mg", "Mg", "Mg", "Mg", "La", "La", "Mg", "Mg", "Mg", "Mg", "Mg", "Mg", "La", "La", "Mg", "Mg"], "cartesian_positions_angstrom": [[3.899, 1.962, -13.529], [7.829, 5.893, -13.529], [3.924, 5.886, -13.529], [7.856, 1.954, -13.524], [1.963, 7.83, -11.633], [5.881, 3.917, -11.641], [5.869, 0.003, -11.703], [1.954, 3.924, -11.711], [7.848, 1.967, -10.518], [3.925, 5.877, -10.51], [7.84, 5.878, -10.513], [3.922, 1.965, -10.516], [5.884, 1.969, -9.048], [5.884, 5.86, -9.042], [1.96, 5.891, -9.044], [1.965, 1.942, -9.046], [5.882, 7.837, -7.661], [1.962, 3.916, -7.66], [5.883, 3.913, -7.62], [1.961, 7.838, -7.62], [3.918, 3.92, -6.247], [3.927, 0.0, -6.248], [0.006, 3.92, -6.247], [-0.003, 0.0, -6.247], [3.921, 5.881, -4.852], [3.921, 1.96, -4.852], [0.0, 5.881, -4.852], [0.0, 1.96, -4.852], [5.881, 1.96, -3.465], [5.881, 5.881, -3.465], [1.96, 1.96, -3.465], [1.96, 5.881, -3.465], [5.881, 3.921, -2.079], [5.881, 0.0, -2.079], [1.96, 3.921, -2.079], [1.96, 0.0, -2.079], [0.0, 0.0, -0.693], [0.0, 3.921, -0.693], [3.921, 0.0, -0.693], [3.921, 3.921, -0.693], [0.0, 1.96, 0.693], [0.0, 5.881, 0.693], [3.921, 1.96, 0.693], [3.921, 5.881, 0.693], [1.96, 5.881, 2.079], [1.96, 1.96, 2.079], [5.881, 5.881, 2.079], [5.881, 1.96, 2.079], [1.96, 0.0, 3.465], [1.96, 3.921, 3.465], [5.881, 0.0, 3.465], [5.881, 3.921, 3.465], [3.921, 3.921, 4.852], [3.921, 0.0, 4.852], [7.841, 3.921, 4.852], [7.841, 0.0, 4.852], [3.96, 5.891, 6.265], [3.974, 1.953, 6.231], [7.766, 5.883, 6.247], [7.8, 1.964, 6.239], [1.923, 5.894, 7.535], [1.971, 1.965, 7.52], [5.889, 1.965, 7.726], [5.88, 5.896, 7.784], [2.032, 3.928, 8.887], [1.972, 7.851, 8.912], [5.815, 0.073, 9.253], [5.768, 3.874, 9.217], [3.762, 5.926, 10.48], [0.105, 3.832, 10.297], [3.48, 1.925, 10.57], [0.134, 0.081, 10.476], [0.664, 5.774, 11.572], [0.379, 2.091, 11.953], [4.312, 0.197, 13.024], [4.646, 5.583, 13.322], [5.668, 2.84, 13.989], [7.203, 5.357, 13.552], [1.374, 7.696, 13.737], [1.51, 3.429, 14.258], [6.027, 7.34, 14.902], [3.781, 5.416, 15.982], [3.669, 1.1, 16.012], [-0.072, 5.245, 16.202], [-0.1, 1.473, 16.397], [5.763, 7.33, 18.196], [2.034, 3.294, 17.887], [5.664, 3.333, 17.936], [1.856, 7.234, 17.968], [-0.028, 1.505, 19.78], [3.773, 5.292, 19.807], [-0.04, 5.195, 19.715], [3.754, 1.402, 19.883], [1.817, 7.237, 21.607], [5.751, 3.369, 21.607], [1.85, 3.374, 21.589], [5.782, 7.278, 21.633], [3.768, 1.392, 23.376], [-0.145, 5.308, 23.407], [3.812, 5.331, 23.397], [-0.102, 1.415, 23.375], [5.762, 7.293, 25.197], [1.835, 3.384, 25.18], [5.758, 3.363, 25.229], [1.842, 7.281, 25.23]]}}], "notes_on_the_results": {"notes": ["in all of its cells the two crystals have mixed, so the interface isn't abrupt: the barrier there is that of the mixed layer found, and not of the contact's own crystal and face, and the interface energy includes the heat of that reaction, as far as this thin cell and short search let it go", "the search could add or remove atoms at the chemical potentials given, as if from a reservoir, and the interface energy includes what that gained; had the two crystals been their only source, with pure elements left over, the same cells would give −0.20 J/m², or less if those elements reacted in turn"]}, "run_times": ["structure search with the learned potential PET-MAD, 3 runs (74 to 122 atoms): 358 to 722 s each on 16 vCPUs (AMD EPYC).", "r²SCAN relaxation in our DFT code, 3 runs (74 to 122 atoms): 65 to 336 s each on 16 vCPUs (AMD EPYC, Intel Xeon).", "r²SCAN single point in our DFT code (74 atoms): 352 s on 16 vCPUs (Intel Xeon).", "r²SCAN single point in our DFT code, 2 runs (105 to 122 atoms): 94 to 106 s each on 16 vCPUs (AMD EPYC, Intel Xeon)."]}